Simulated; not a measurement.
{"formula": "LaPdPt3B", "space_group": "P6/mmm", "property": "Bader charges", "method": {"name": "r²SCAN, with Bader's analysis of the density", "program": "our DFT code", "known_error": "In our tests on over 100 crystals, our DFT code's and VASP's mean charges of an element differed by 0.01 e in the median, and by about 0.3 e at most, in perchlorates, where our DFT code's match a calculation with all the electrons."}, "notes": ["A Bader charge is not an oxidation state: in a salt it's usually smaller, and in an alloy it also counts how the atoms share the space.", "Our own script averages the atoms' charges, and gives any maximum of the density on a bond between two like atoms of a non-metal or metalloid to those atoms.", "Electrons between the atoms, as in an electride, count as an atom's unless the density has a maximum there.", "The values leave out spin–orbit coupling."], "structure": {"cell": {"a": 5.494, "c": 7.666}, "sites": [["La", "1a", 0, 0, 0], ["La", "1b", 0, 0, 0.5], ["Pd", "2c", "1/3", "2/3", 0], ["Pt", "6i", 0.5, 0, 0.3004], ["B", "2d", "1/3", "2/3", 0.5]], "relaxed_in": "r²SCAN", "starting_structure": "a calculated one, made by putting other elements into a structure from the Materials Project or the Crystallography Open Database and relaxing it with the learned potential PET-OMat"}, "values": {"mean_charges_e": {"La": 1.71, "Pd": -0.3, "Pt": -0.58, "B": 0.31}, "mean_basin_volumes_Å3": {"La": 19.9, "Pd": 17.7, "Pt": 18.8, "B": 6.3}}, "ground_state": {"method": "r²SCAN", "program": "our DFT code", "energy_above_hull_meV_per_atom": 0, "magnetic_order": "none"}, "run_times": {"this_property": ["Our DFT code, r²SCAN single point with Bader charges (12 atoms, 567 k-points): 38 s on 4 vCPUs (AMD EPYC)."]}}